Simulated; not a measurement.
{"formula": "FeAt3O9", "space_group": "P6_3", "property": "Mössbauer parameters", "of": {"nucleus": "57Fe"}, "method": {"name": "r²SCAN", "program": "dft"}, "notes": ["The parameters are for atoms at rest. Velocities are for the γ ray of 14.41 keV. The splitting has the sign of eQVzz, for the excited level's tabulated quadrupole moment Q of +160 mb (Stone, IAEA, INDC(NDS)-0833, 2021).", "The isomer shift is against α-iron, at room temperature, from the density at the nucleus by a straight line that is fitted to the measured shifts of 37 sites. It puts iron(III) oxides about 0.1 mm/s too high, and high-spin iron(II) salts as much too low. A negative field opposes the moment. The field isn't given as a value for a crystal with a gap, or with O, S, F, Cl or Br, since in high-spin iron(III) salts the functional gives only about 55% of the measured one, and in high-spin iron(II) salts the orbital and dipolar parts, which are left out, can cancel most of it.", "Spin–orbit coupling is left out, which can move the gradients at and beside At. In our tests it moved some heavy elements' by next to nothing, and Bi's in Bi₂Se₃ by over half.", "The gradients are those of the magnetic state, whose order, uneven filling of the orbitals or slight distortion can give a site a gradient or an asymmetry that the structure's symmetry forbids.", "The remaining notes are on the crystal's structure and ground state.", "Nearly all the compounds of At from which the hull is built are copies of like elements' compounds, so a missing competing phase is likelier than usual.", "Spin–orbit coupling, left out unless a result names it, is strong in At. In our r²SCAN tests it raised four astatides' formation energies by 0.2 eV per At atom, lowered KAtF₄'s by as much, and narrowed the astatides' gaps by up to 0.9 eV.", "With spin–orbit coupling a gap in r²SCAN is usually too narrow, so it needn't be nearer the real one than the gap without.", "r²SCAN can choose the wrong magnetic order, or give one to a crystal that really has none."], "caution": "The crystal's structure or ground state is in some doubt; see the notes after the results.", "structure": {"cell": {"a": 9.064, "c": 5.136}, "sites": [["Fe", "2b", "1/3", "2/3", 0], ["At", "6c", 0.0315, 0.3416, 0.4238], ["O", "6c", 0.0862, 0.2277, 0.1513], ["O", "6c", 0.1228, 0.5638, 0.2202], ["O", "6c", 0.1924, 0.7254, 0.7663]], "relaxed_in": "r²SCAN", "starting_structure": "a guess, made by putting other elements into another crystal's structure, with its cell estimated from like compounds, by learned potentials and a fit to DFT's volumes"}, "values": {"sites": {"Fe": {"isomer_shift_mm_per_s": 0.47, "quadrupole_splitting_mm_per_s": 0.0, "Vzz_1e21_V_per_m2": 0.006, "asymmetry": 0, "Vzz_axis": "along c", "contact_hyperfine_field_T": null, "spin_moment_in_atomic_sphere_μB": 3.89}}}, "ground_state": {"method": "r²SCAN", "program": "dft", "energy_above_hull_meV_per_atom": 7, "magnetic_order": "antiferromagnetic"}, "notes_on_the_results": {"notes": ["At Fe the calculation gives a contact hyperfine field of −27.1 T.", "By Löwdin's projections, Fe's d orbitals hold 5.82 electrons, and dxy + dx²−y² − (dxz + dyz)/2 − dz² is +0.01, with z along the axis of Vzz. These counts move charge from anions to cations, so they compare only between sites with like neighbours, and to about 0.03 electron. A positive imbalance makes Vzz more positive, but uneven p orbitals, which aren't counted, often outweigh it.", "The remaining notes are on the crystal's structure and ground state.", "The ground state's band edges weren't searched for again with spin–orbit coupling, so its gap with that may be too wide.", "Without a U, the gap in r²SCAN of a compound with moments on an open d shell can be several times too narrow."]}, "run_times": {"this_property": ["r²SCAN single point with electric field gradients (26 atoms, 128 k-points, spin-polarised): 61 s on 16 vCPUs (Intel Xeon).", "r²SCAN single point (26 atoms, 128 k-points, spin-polarised): 1.9 min on 16 vCPUs (Intel Xeon).", "Together these used 46 vCPU-minutes."]}}